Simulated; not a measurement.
{"subject": "γ-InSe with Zn on 6.25% of the In sites (1.1×10²¹ cm⁻³)", "series": ["Dopants on 6.25% of the In sites of γ-InSe (1.1×10²¹ cm⁻³)", "Zn on In in γ-InSe"], "host": {"name": "γ-InSe", "space_group": "R3m", "conventional_vectors_ang": {"a": [4.019, 0.0, 0.0], "b": [-2.01, 3.481, 0.0], "c": [0.0, 0.0, 25.252]}, "about": "Its lattice was relaxed beforehand in our DFT code, with r²SCAN+rVV10. It's the bulk layered crystal, and not a monolayer. Where the cell has several layers, only one holds a dopant.", "conduction_edge_at": "Z", "valence_edge_at": "Z"}, "cell": {"about": "One neutral dopant in a periodic cell with the undoped lattice, so the dopants form an ordered array, all of them substitutional, with no pairs, clusters or compensating defects. It doesn't show whether so much can be dissolved, or how much of it would be active in a real sample. In particular, one neutral dopant can't form a negative DX centre by taking another's electron.", "formula": "In15Se16Zn", "nearest_dopants_apart_ang": 8.0, "vectors_ang": [[-8.038, 0.0, 0.0], [-4.019, -6.961, 0.0], [0.0, -4.641, 16.835]]}, "structure": {"method": "r²SCAN+rVV10 in VASP 6.6.1 (our patched build), on a k-mesh of 4×4×4, shifted off Γ, with our own optimiser. PBEsol first relaxed 12 starts with no symmetry in a cell of 64 atoms: the dopant on each of the 2 distinct sites, and on the best one or two, with its neighbours moved out or in, with a bond broken in either of two ways, and shaken. r²SCAN+rVV10 then relaxed the lowest few there, each with the symmetry that it nearly had, and the best once more with no symmetry and a bond stretched. The lowest, and up to three others that might be lower at this concentration, were then relaxed in this cell. A form with less symmetry is taken only if it's lower by about 0.03 eV. In r²SCAN+rVV10, a dopant whose valence differs from the replaced atom's began with a moment, and unless one is given lost it, or was lower without it. A hybrid's own relaxation, which wasn't run, might trap a carrier that this leaves free.", "site": "In 3a, beside 3 Se and 1 In (in its layer's lower half, along z)", "point_group": "3m", "keeps_the_site's_symmetry": true, "dopant's_move_ang": 0.16, "bonds_ang": ["Se 2.462", "Se 2.462", "Se 2.462", "In 2.678"], "moment_bohr_magnetons": 0.35, "the_replaced_atom's_bonds_ang": ["Se 2.645", "Se 2.645", "Se 2.645", "In 2.787"], "atoms_near_the_dopant_ang": ["Zn 0.000 0.000 0.000", "Se 1.948 -1.125 -1.000", "Se 0.000 2.250 -1.000", "Se -1.948 -1.125 -1.000", "In 0.000 0.000 2.678"], "other_forms": [{"energy_over_it_eV": 0.01, "site": "In 3a, beside 3 Se and 1 In (in its layer's upper half, along z)", "point_group": "3m", "keeps_the_site's_symmetry": true, "dopant's_move_ang": 0.14, "bonds_ang": ["Se 2.467", "Se 2.467", "Se 2.467", "In 2.664"]}], "notes": ["Another site or form lies close, and the other methods might prefer it."]}, "lattice_strain": {"method": "r²SCAN+rVV10 in VASP 6.6.1 (our patched build): the doped cell's stress, less the undoped cell's and corrected for the plane waves' cutoff and the forces left on its atoms, over the host's stiffness. This is the strain that would free the cell, to first order, averaged over the dopant's orientations. It includes the free carriers' own effect. The bands below are at the undoped lattice, and the gap's further change is the undoped host's under this strain, in r²SCAN+rVV10.", "known_error": "Against measured lattices, for 17 dopants in Si, Ge, diamond, GaAs, GaSb and two oxides, the median error in the strain over the dopants' density was 0.25 Å³, or 9%, with every sign right, which passed our check. In those oxides, Nb's in SrTiO₃ was 1% too large, and Sn's in In₂O₃ 37% too small. It has no layered host.", "mean_linear_strain_percent": -0.581, "by_axis_percent": {"across c": 0.18, "along c": -2.104}, "linear_strain_over_the_dopants'_density_ang3": -5.48, "gap's_further_change_eV": -0.142}, "bands": {"method": "Each method is a self-consistent run in VASP 6.6.1 (our patched build) on the structure above, with a Gaussian smearing of 0.08 eV and no spin–orbit coupling. Our own script unfolds its orbitals by projecting them on the host's Bloch states. A doped cell's band edge is where most of the weight of the host's edge state has gone, so the dopant's own states may lie in the gap beyond it. Where the dopant splits degenerate states, an edge or valley is the mean of those that fold onto one k-point of the cell. Changes are from the same cell with no dopant, and an edge's own shift is against the mean potential at the cores of the host's atoms beyond the dopant's neighbours. A share on an atom is that of the weight within all the atoms' spheres. Carriers count as free where over half of their orbital (or 35%, if that gives a whole number of them) lies on the host's few states nearest the edge, or nearly all on its nearest dozen, and the edge itself holds some. Two filled orbitals that share one such state evenly count as one. The plane waves reach 430 eV, with the PAW files In_d_GW, Se_GW and Zn_GW. The undoped host's Fermi surface for that many carriers comes from fine k-meshes of its primitive cell, in the same method, at 0 K, and gives the rigid bands' values. The unfolded band's shift and slope at 4 pairs of k-points then give the values with the dopant, and those with the same carriers in a uniform background in its place. Those points lie away from the array's Bragg planes, on HSE06's surface for the nearest of 0.5, 1, 2 or 3 carriers in the cell. An ordered array also slows an orbital just by mixing in the host's states that it folds nearby, as a random alloy wouldn't. So the slope is divided by that which the same mixture of up to 14 of the nearest would have in the rigid bands. The Fermi level and the edges keep the array's repulsion between those states, except among nearly level ones, whose mean is taken. The optical mass is ne²/ε₀ωp², with ωp unscreened, so a measured plasma edge lies lower by about √ε∞. It has no enhancement by phonons. None of these functionals has the carriers' dynamical screening, which narrows a real doped crystal's gap, and only the hybrid has part of their exchange. The absorption edge is the lowest vertical transition that the carriers don't block, whether or not it's allowed, with no excitons or band tails. The band that holds no carriers is taken to shift as its edge does. The array folds host states near the valence edge onto each other, and the dopant's self-consistent potential mixes them. The scattering potential is the root-mean-square matrix element between those that first become nearly level, about 0.61 eV from the edge and 0.37 Å⁻¹ apart, times the cell's volume. Where a second band is nearly level at the same wavevector, the mean includes the element with it too, which may be zero by symmetry. In the Born approximation the rate of scattering between them goes as its square. It isn't a mobility, and says nothing of scattering between other states. It's left out where the dopant mixes them strongly with further levels.", "known_error": "The masses missed our check against measured plasma energies: for 10 pairs of host and dopant, HSE06's median error was 32%, and the meta-GGAs' 19 to 34%. In HSE06, Mo in In₂O₃ got no mass, and counts as a miss. P in Ge was within 1%, Sn in In₂O₃ about 10% too light, C in GaAs 45% too heavy, and Nb in SrTiO₃ 65% too light. Two labs' masses for Al in ZnO themselves differ by a factor of 1.8. The rise of the absorption edge, or of the Fermi level over the valence edge, missed our check: for 10 donors in oxides and GaN, HSE06's was always above the measured one, by a median of 0.24 eV, or 82%, and the meta-GGAs' by 0.23 to 0.29 eV. It had the right order in 39 of the 41 pairs of one lab's samples that differ by over 0.05 eV. The gap's narrowing by carriers missed our check: for Si in β-Ga₂O₃ and Zn in GaAs, HSE06 gave only about 12% of that inferred from measurements, and the meta-GGAs about 5%. In our tests on F in ZnO and Al in Si, a cutoff of 620 eV with finer grids moved the meta-GGAs' change of gap, Fermi level and mass by at most 1%. For Al in 54 atoms of Si, a finer k-mesh moved HSE06's by 3%, 1% and under 1%. The array's shape matters. For 147 dopants in two shapes of cell, scaled to one concentration, r²SCAN's change of gap differed by a median of 0.012 eV (28% of it), and for one in ten by over 0.04 eV, or more than its own size. Between two shapes of cell, for 120 donors and acceptors in r²SCAN, the dopant's effect on the Fermi level differed by a median of 0.006 eV (2% of its depth), and for one in ten by over 0.04 eV (9%). Its effect on the mass differed by under 4% of the mass for nine in ten. ", "r²SCAN, a meta-GGA": {"k_mesh": "6×6×6, shifted off Γ", "spin": "It was started with a moment, and the array's moments are all parallel. An edge's level is the two spins' mean.", "outcome": "Each dopant gives 1 free hole to the host's valence band, or 1.1×10²¹ cm⁻³.", "moment_bohr_magnetons": {"in_the_dopant's_sphere": 0.01, "in_its_neighbours'": 0.09}, "undoped_gap_eV": 0.814, "gap_change_eV": -0.088, "conduction_edge": {"shift_eV": 0.093, "weight_kept_percent": 96, "on_the_dopant_percent": 1.1, "minority_spin_over_majority_eV": 0.005}, "valence_edge": {"shift_eV": 0.181, "weight_kept_percent": 93, "on_the_dopant_percent": 2.2, "minority_spin_over_majority_eV": 0.053}, "free_holes": {"with_the_dopant": {"fermi_level_below_the_valence_edge_eV": 0.35, "fermi_level_below_the_conduction_edge_eV": 1.077, "optical_mass_in_electron_masses": 0.674, "unscreened_plasma_energy_eV": 1.47}, "undoped_in_a_uniform_background": {"gap_change_eV": 0.034, "fermi_level_below_the_valence_edge_eV": 0.462, "absorption_edge's_rise_eV": 0.908, "optical_mass_in_electron_masses": 0.674, "unscreened_plasma_energy_eV": 1.47}, "undoped_with_rigid_bands": {"fermi_level_below_the_valence_edge_eV": 0.465, "absorption_edge's_rise_eV": 0.878, "optical_mass_in_electron_masses": 0.667, "optical_mass_by_axis": {"across c": 1.35, "along c": 0.332}, "unscreened_plasma_energy_eV": 1.48, "states_at_the_fermi_level_per_eV_cm3": 4.1e+21}, "rigid_bands'_change_with_spin_orbit_coupling": {"fermi_level's_depth_eV": 0.014, "optical_mass_percent": 1}}, "band_at_the_fermi_surface": {"slope_over_the_undoped_band's": 1.0, "at_each_pair_of_k_points": [0.99, 0.99, 1.0, 1.01], "with_only_the_seven_nearest_put_down_to_the_array": 0.98, "with_the_array's_own_slowing": 0.61, "weight_kept_percent": 66, "on_the_dopant_percent": 5.5, "mostly_in_its_shell": "p", "on_the_replaced_atom_when_undoped_percent": 1.9}, "scattering_potential_for_holes_eV_ang3": 210.0, "notes": ["The mass with the dopant is rough, and may change much with the cell, since the band keeps only 62% of its weight at the sampled k-points."]}, "TASK, a meta-GGA made for band gaps": {"k_mesh": "6×6×6, shifted off Γ", "spin": "It was started with a moment, and the array's moments are all parallel. An edge's level is the two spins' mean.", "outcome": "Each dopant gives 1 free hole to the host's valence band, or 1.1×10²¹ cm⁻³.", "moment_bohr_magnetons": {"in_the_dopant's_sphere": 0.01, "in_its_neighbours'": 0.08}, "undoped_gap_eV": 1.502, "gap_change_eV": -0.114, "conduction_edge": {"shift_eV": 0.09, "weight_kept_percent": 93, "on_the_dopant_percent": 0.8, "minority_spin_over_majority_eV": 0.005}, "valence_edge": {"shift_eV": 0.203, "weight_kept_percent": 92, "on_the_dopant_percent": 2.6, "minority_spin_over_majority_eV": 0.051}, "free_holes": {"with_the_dopant": {"fermi_level_below_the_valence_edge_eV": 0.351, "fermi_level_below_the_conduction_edge_eV": 1.74, "optical_mass_in_electron_masses": 0.676, "unscreened_plasma_energy_eV": 1.47}, "undoped_in_a_uniform_background": {"gap_change_eV": 0.036, "fermi_level_below_the_valence_edge_eV": 0.481, "absorption_edge's_rise_eV": 0.912, "optical_mass_in_electron_masses": 0.698, "unscreened_plasma_energy_eV": 1.45}, "undoped_with_rigid_bands": {"fermi_level_below_the_valence_edge_eV": 0.483, "absorption_edge's_rise_eV": 0.879, "optical_mass_in_electron_masses": 0.693, "optical_mass_by_axis": {"across c": 1.32, "along c": 0.355}, "unscreened_plasma_energy_eV": 1.45, "states_at_the_fermi_level_per_eV_cm3": 3.9e+21}}, "band_at_the_fermi_surface": {"slope_over_the_undoped_band's": 1.03, "at_each_pair_of_k_points": [1.06, 1.06, 1.07, 0.96], "with_only_the_seven_nearest_put_down_to_the_array": 1.01, "with_the_array's_own_slowing": 0.56, "weight_kept_percent": 63, "on_the_dopant_percent": 6.1, "mostly_in_its_shell": "p", "on_the_replaced_atom_when_undoped_percent": 1.8}, "scattering_potential_for_holes_eV_ang3": 240.0, "notes": ["The mass with the dopant is rough, and may change much with the cell, since the band keeps only 59% of its weight at the sampled k-points."]}, "LAK, a meta-GGA made for gaps and bonding": {"k_mesh": "6×6×6, shifted off Γ", "spin": "It was started with a moment, and the array's moments are all parallel. An edge's level is the two spins' mean.", "outcome": "Each dopant gives 1 free hole to the host's valence band, or 1.1×10²¹ cm⁻³.", "moment_bohr_magnetons": {"cell": 0.67, "in_the_dopant's_sphere": 0.02, "in_its_neighbours'": 0.22}, "undoped_gap_eV": 1.152, "gap_change_eV": -0.095, "conduction_edge": {"shift_eV": 0.088, "weight_kept_percent": 96, "on_the_dopant_percent": 1.2, "minority_spin_over_majority_eV": 0.014}, "valence_edge": {"shift_eV": 0.182, "weight_kept_percent": 92, "on_the_dopant_percent": 2.4, "minority_spin_over_majority_eV": 0.153}, "free_holes": {"undoped_in_a_uniform_background": {"gap_change_eV": 0.022, "fermi_level_below_the_valence_edge_eV": 0.461, "absorption_edge's_rise_eV": 0.883, "optical_mass_in_electron_masses": 0.679, "unscreened_plasma_energy_eV": 1.47}, "undoped_with_rigid_bands": {"fermi_level_below_the_valence_edge_eV": 0.462, "absorption_edge's_rise_eV": 0.862, "optical_mass_in_electron_masses": 0.676, "optical_mass_by_axis": {"across c": 1.38, "along c": 0.334}, "unscreened_plasma_energy_eV": 1.47, "states_at_the_fermi_level_per_eV_cm3": 4.1e+21}}, "scattering_potential_for_holes_eV_ang3": 220.0, "notes": ["We couldn't follow the unfolded band at the sampled k-points, where the dopant mixes strongly with it or another band crosses it, so it's given no Fermi level or mass."]}, "no_result": {"HSE06": "It wasn't run in this cell."}}, "run_times": ["PBEsol relaxation of a doped cell in VASP, 12 runs (64 atoms): 183 to 442 s each on 16 vCPUs (AMD EPYC, Intel Xeon).", "r²SCAN+rVV10 relaxation of a doped cell in VASP, 4 runs (32 to 64 atoms): 720 to 9,432 s each on 32 vCPUs (AMD EPYC, Intel Xeon).", "r²SCAN+rVV10 relaxation of a doped cell in VASP, 2 runs (32 atoms): 701 to 1,156 s each on 16 vCPUs (AMD EPYC).", "r²SCAN bands of the doped cell in VASP, 2 runs (32 atoms): 857 to 1,806 s each on 32 vCPUs (AMD EPYC, Intel Xeon).", "r²SCAN+rVV10 stress of the doped cell in VASP (32 atoms): 2,793 s on 32 vCPUs (Intel Xeon).", "r²SCAN+rVV10 stress of the undoped cell in VASP (32 atoms): 1,902 s on 32 vCPUs (Intel Xeon).", "r²SCAN bands of the undoped cell in VASP (32 atoms): 857 s on 32 vCPUs (AMD EPYC).", "r²SCAN bands of the undoped cell with carriers in a uniform background in VASP (32 atoms): 845 s on 32 vCPUs (AMD EPYC).", "TASK bands of the doped cell in VASP (32 atoms): 2,215 s on 32 vCPUs (AMD EPYC).", "TASK bands of the undoped cell in VASP (32 atoms): 851 s on 32 vCPUs (Intel Xeon).", "TASK bands of the undoped cell with carriers in a uniform background in VASP (32 atoms): 790 s on 32 vCPUs (AMD EPYC).", "LAK bands of the doped cell in VASP (32 atoms): 1,787 s on 32 vCPUs (AMD EPYC).", "LAK bands of the undoped cell in VASP (32 atoms): 593 s on 32 vCPUs (AMD EPYC).", "LAK bands of the undoped cell with carriers in a uniform background in VASP (32 atoms): 1,387 s on 32 vCPUs (AMD EPYC)."]}